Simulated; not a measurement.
{"formula": "BaZrP", "space_group": "P4/nmm", "property": "electric field gradients and quadrupole couplings", "method": {"name": "r²SCAN+rVV10", "program": "dft", "known_error": "In our tests on 74 crystals, 83 quadrupole couplings of various elements lay typically 10% from the measured ones, and within 25% four times in five, though small ones can be far off."}, "notes": ["The gradients are for atoms at rest. Vzz is the tensor's principal value of largest size. A coupling is the size of eQVzz/h, for the isotope's tabulated quadrupole moment Q (Stone, IAEA, INDC(NDS)-0833, 2021)."], "caution": "Some of these results are doubtful; see the notes after them.", "structure": {"origin_choice": 2, "cell": {"a": 4.213, "c": 10.645}, "sites": [["Ba", "2c", 0.25, 0.25, 0.3025], ["Zr", "2a", 0.75, 0.25, 0], ["P", "2c", 0.25, 0.25, 0.839]], "relaxed_in": "r²SCAN+rVV10", "starting_structure": "a calculated one from the Alexandria database"}, "values": {"sites": {"Ba": {"Vzz_1e21_V_per_m2": -7.15, "asymmetry": 0.0, "Vzz_axis": "along c", "isotope": "137Ba", "quadrupole_coupling_size_MHz": 40.8, "highest_NQR_line_MHz": 20.4}, "Zr": {"Vzz_1e21_V_per_m2": 1.69, "asymmetry": 0.0, "isotope": "91Zr", "quadrupole_coupling_size_MHz": 7.21, "highest_NQR_line_MHz": 2.16}, "P": {"Vzz_1e21_V_per_m2": 0.88, "asymmetry": 0.0}}}, "ground_state": {"method": "r²SCAN+rVV10", "program": "dft", "energy_above_hull_meV_per_atom": 101, "magnetic_order": "none"}, "notes_on_the_results": {"notes": ["At Zr and P, a coarser mesh of k-points may change the gradient by up to a quarter, or by 0.04 × 10²¹ V/m² where it is small."]}, "run_times": {"this_property": ["r²SCAN+rVV10 single point with electric field gradients (6 atoms, 2,250 k-points): 9 s on 16 vCPUs (AMD EPYC).", "r²SCAN+rVV10 single point with electric field gradients (6 atoms, 968 k-points): 9 s on 4 vCPUs (AMD EPYC).", "Together these used 3.0 vCPU-minutes."]}}